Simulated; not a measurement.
{"material": "I4/mcm Mo₅Si₃(100) on P4/mbm YB₄(001)", "family": "joints between two conductors", "design": {"substrate": "YB4", "film": "Mo5Si3", "fit": 1}, "method": "One abrupt interface between two stoichiometric slabs in vacuum, at 0 K, with the film strained to the substrate. Indices are on the axes of each space group's standard setting. Each crystal was relaxed beforehand in r²SCAN+rVV10 in VASP. The learned potential PET-MAD ranked its faces and endings, and with D3 chose the arrangement, and but for magnetic metals and some other magnets set the film's thinning and inner displacements and each slab's far face, which DFT holds as they are. r²SCAN+rVV10 in our DFT code (PAW, 480 eV, dipole correction) relaxed up to 6 Å on each side of the interface, and the same atoms of each slab alone, for up to three pairs of endings. The values are those of the pair with the highest work of separation less the cost of its two cuts, which is the potential's less what the bare slabs gain in DFT.", "check_against_measurements": {"summary": "The works were compared with published values for 30 pairs. The 6 pairs of solid elements, whose values rest on estimated surface energies, were 0.27 J/m² off (root mean square), but the 24 of a metal on a carbide, nitride or boride, mostly measured as liquid drops and then raised by 28% (the median by which the solid metals' calculated surface energies exceed their liquids' measured surface tensions), were 1.3 J/m² too high on average, and their differences hardly beat predicting none (1.15 against 1.26 J/m²). The work functions of 41 faces, nearly all of elements, were 0.31 eV off, and 0.11 eV too low on average. Works between other compounds, and the distance, are unchecked. About a fifth of the library was added after this comparison: most of its magnets, ordered alloys and semimetals, every crystal of over 24 atoms, and those with Pr, Nd or a noble gas.", "properties": {"work of separation": {"bar": "missed, with an error in a change of 1.18 J/m², against a bar of 0.45 and 1.44 for predicting no change", "least_change_taken_as_resolved": "1.45 J/m²"}, "contact potential": {"bar": "missed, with an error in a change of 0.41 eV, against a bar of 0.30 and 0.82 for predicting no change", "least_change_taken_as_resolved": "0.45 eV"}}}, "warnings": ["Nothing tests how far the two crystals would react in time, or whether this interface could be grown. Other faces, endings or oxygen contents can give very different values."], "caution": "Some of these results are doubtful; see the notes after them.", "substrate": {"formula": "YB4", "space_group": "P4/mbm", "lattice_lengths_A": [7.096, 7.096, 4.013], "face": "(001)", "cells_in_the_ending": 1, "outer_planes_before_relaxing": "B₂, B₁₂ at 1.2 Å, B₂ at 2.4 Å", "on_the_relaxed_bare_face": "each element's outermost atom lies at a depth of 0.0 Å for B and 2.9 Å for Y", "bare_work_function_eV": 4.68}, "film": {"formula": "Mo5Si3", "space_group": "I4/mcm", "lattice_lengths_A": [9.634, 9.634, 4.892], "face": "(100)", "cells_in_the_ending": 1, "outer_planes_before_relaxing": "Mo₂, Mo₂Si₂ at 0.7 Å, Mo₂ at 1.5 Å, Si₂ at 2.4 Å", "on_the_relaxed_bare_face": "each element's outermost atom lies at a depth of 0.0 Å for Mo and 0.1 Å for Si", "note": "The lattice lengths are the unstrained crystal's, and the bare levels the strained film's.", "bare_work_function_eV": 4.34}, "fit": "2 cells of Mo₅Si₃(100) on 2 of YB₄(001), with [001] along [110], in 100.7 Å² and 216 atoms; the film is strained by +4.2% and +2.6% in the plane and −1.9% along its normal", "values": {"work_of_separation_J_per_m2": 3.92, "shortest_distance_across_A": 2.06, "contact_potential_eV": -0.34}, "standard_errors": {}, "definitions": {"work_of_separation_J_per_m2": "The energy to part the interface into two relaxed slabs, with the film still strained.", "shortest_distance_across_A": "The shortest distance between an atom of the substrate and one of the film.", "contact_potential_eV": "The film's work function less the substrate's, on the bare faces that join."}, "search": ["the learned potential PET-MAD, with D3's dispersion, relaxed 96 placings of 9 pairs of endings, and has a work of separation of 4.21 J/m² for this one", "YB₄ ends, before relaxing and in one cell of its face, in B₂, B₁₂ at 1.2 Å, B₂ at 2.4 Å", "Mo₅Si₃ ends, before relaxing and in one cell of its face, in Mo₂, Mo₂Si₂ at 0.7 Å, Mo₂ at 1.5 Å, Si₂ at 2.4 Å"], "other_endings": ["in the same DFT with Mo₅Si₃ ending in Mo₂, Si₂ at 1.0 Å, Mo₂ at 1.9 Å, Mo₂Si₂ at 2.7 Å, which ranks 0.71 J/m² behind: contact potential −0.55 eV and work of separation 2.96 J/m², with a bare work function of 4.13 eV for Mo₅Si₃ and Si–B nearest across (its joined cell's furthest atom, of Mo, moved 0.51 Å)", "in the same DFT with Mo₅Si₃ ending in Si₂, Mo₂ at 0.5 Å, Mo₂ at 1.0 Å, Si₂ at 1.6 Å, which ranks 0.89 J/m² behind: contact potential −0.12 eV and work of separation 3.01 J/m², with a bare work function of 4.56 eV for Mo₅Si₃ and Si–B nearest across (its joined cell's furthest atom, of Si, moved 0.95 Å)"], "bonding": "shortest distance across 2.06 Å (Si–B, the film's atom first); contacts within 1.17 times their covalent radii and 0.7 Å of both atoms' shortest: Si–B 1.0 per nm² at 2.06 Å, Mo–B 42.7 per nm² at 2.09–2.78 Å", "structure": {"cell_A": [[7.096, 7.096, 0.0], [-7.096, 7.096, 0.0], [0.0, 0.0, 38.4]], "symbols": "Y Y Y Y B B B B B B B B B B B B B B B B Y Y Y Y B B B B B B B B B B B B B B B B Y Y Y Y B B B B B B B B B B B B B B B B Y Y Y Y B B B B B B B B B B B B B B B B Y Y Y Y B B B B B B B B B B B B B B B B Y Y Y Y B B B B B B B B B B B B B B B B Si Si Mo Mo Mo Mo Si Si Mo Mo Mo Mo Si Si Mo Mo Si Si Mo Mo Mo Mo Si Si Mo Mo Mo Mo Si Si Mo Mo Si Si Mo Mo Mo Mo Si Si Mo Mo Mo Mo Si Si Mo Mo Si Si Mo Mo Mo Mo Si Si Mo Mo Mo Mo Si Si Mo Mo Si Si Mo Mo Mo Mo Si Si Mo Mo Mo Mo Si Si Mo Mo Si Si Mo Mo Mo Mo Si Si Mo Mo Mo Mo Si Si Mo Mo", "substrate_atoms": 120, "positions_from_the_learned_potential_A": [[-1.32, 9.33, 6.81], [1.31, 4.86, 6.81], [4.86, 5.79, 6.81], [-4.86, 8.41, 6.81], [-0.0, 14.19, 7.28], [3.55, 3.55, 7.28], [-2.92, 7.73, 8.61], [2.92, 6.46, 8.61], [-0.63, 11.27, 8.61], [0.63, 2.91, 8.61], [-0.28, 12.96, 8.6], [0.28, 1.23, 8.6], [1.23, 6.82, 8.6], [-1.23, 7.37, 8.6], [3.27, 4.78, 8.6], [-3.27, 9.41, 8.6], [-2.32, 10.92, 8.6], [2.31, 3.27, 8.6], [0.0, 14.19, 9.8], [3.55, 3.55, 9.8], [-1.3, 9.34, 10.6], [1.3, 4.84, 10.6], [4.85, 5.8, 10.6], [-4.85, 8.39, 10.6], [-7.09, 7.1, 11.41], [3.55, 3.55, 11.41], [-2.93, 7.72, 12.62], [2.92, 6.48, 12.57], [-0.62, 11.27, 12.63], [0.62, 2.93, 12.6], [-0.26, 12.95, 12.61], [0.27, 1.25, 12.59], [1.23, 6.83, 12.62], [-1.26, 7.37, 12.6], [3.28, 4.79, 12.59], [-3.27, 9.4, 12.6], [-2.3, 10.91, 12.6], [2.31, 3.28, 12.6], [-0.01, 0.03, 13.79], [-3.54, 10.65, 13.79], [-1.26, 9.36, 14.61], [1.33, 4.87, 14.59], [4.87, 5.81, 14.55], [-4.85, 8.38, 14.58], [-7.08, 7.1, 15.42], [-3.49, 10.64, 15.41], [-2.92, 7.71, 16.76], [2.94, 6.48, 16.26], [-0.54, 11.25, 16.76], [0.61, 2.93, 16.71], [-0.22, 12.89, 16.45], [0.29, 1.17, 16.73], [1.28, 6.75, 16.49], [-1.19, 7.3, 16.81], [3.33, 4.84, 16.43], [-3.23, 9.35, 16.37], [-2.26, 10.86, 16.78], [2.4, 3.3, 16.76], [-4.1, 7.32, 18.06], [3.69, 4.35, 17.95], [-1.32, 2.24, 6.81], [1.31, 11.95, 6.81], [-2.24, 5.79, 6.81], [2.24, 8.41, 6.81], [-0.0, 7.09, 7.28], [3.55, 10.64, 7.28], [4.18, 7.73, 8.61], [-4.18, 6.46, 8.61], [-0.63, 4.18, 8.61], [0.63, 10.01, 8.61], [-0.28, 5.86, 8.6], [0.28, 8.33, 8.6], [-5.86, 6.82, 8.6], [5.86, 7.37, 8.6], [-3.83, 4.78, 8.6], [3.82, 9.41, 8.6], [-2.32, 3.82, 8.6], [2.31, 10.37, 8.6], [0.0, 7.09, 9.8], [3.55, 10.64, 9.8], [-1.3, 2.25, 10.6], [1.3, 11.94, 10.6], [-2.25, 5.8, 10.6], [2.25, 8.39, 10.6], [0.0, 7.1, 11.41], [-3.55, 3.55, 11.41], [4.17, 7.72, 12.58], [-4.17, 6.48, 12.62], [-0.62, 4.17, 12.58], [0.62, 10.02, 12.61], [-0.28, 5.85, 12.62], [0.26, 8.34, 12.6], [-5.85, 6.83, 12.6], [5.85, 7.37, 12.59], [-3.82, 4.8, 12.6], [3.81, 9.4, 12.61], [-2.31, 3.82, 12.62], [2.3, 10.38, 12.6], [-0.05, 7.12, 13.82], [3.52, 10.66, 13.8], [-1.33, 2.19, 14.62], [1.31, 11.95, 14.62], [-2.22, 5.75, 14.64], [2.21, 8.41, 14.6], [-0.06, 7.13, 15.46], [3.5, 10.63, 15.44], [4.2, 7.65, 16.43], [-4.16, 6.37, 16.61], [-0.6, 4.11, 16.26], [0.64, 9.96, 16.7], [-0.23, 5.78, 16.55], [0.34, 8.29, 16.69], [-5.81, 6.8, 16.51], [5.88, 7.25, 16.66], [-3.77, 4.7, 16.7], [3.85, 9.31, 16.51], [-2.27, 3.71, 16.54], [2.32, 10.25, 16.66], [0.14, 6.74, 17.93], [3.73, 10.43, 17.9], [-5.4, 8.65, 31.59], [1.2, 5.61, 31.59], [-3.61, 6.86, 30.89], [-0.6, 7.39, 30.89], [6.4, 7.51, 30.52], [0.05, 3.21, 30.52], [1.14, 12.75, 30.2], [-1.8, 5.05, 30.2], [4.26, 9.64, 29.18], [-4.92, 8.18, 29.18], [-3.88, 5.35, 28.51], [-2.1, 7.13, 28.51], [-0.33, 1.81, 28.46], [1.45, 3.59, 28.46], [-3.13, 9.94, 27.8], [-1.07, 4.33, 27.8], [-0.04, 6.83, 26.89], [-4.17, 7.42, 26.89], [1.78, 5.03, 26.37], [1.12, 2.14, 26.37], [-2.43, 5.69, 25.91], [1.78, 12.12, 25.91], [-0.62, 3.9, 25.36], [-0.04, 13.9, 25.36], [-4.58, 7.84, 24.49], [3.93, 9.97, 24.49], [1.45, 3.58, 23.77], [-0.33, 1.81, 23.79], [-2.1, 7.13, 23.78], [-3.87, 5.36, 23.78], [-1.39, 4.66, 23.1], [-2.79, 9.61, 23.08], [-5.34, 8.62, 22.25], [1.17, 5.64, 22.24], [-3.55, 6.75, 21.7], [-0.65, 7.46, 21.67], [6.39, 7.47, 21.19], [0.02, 3.24, 21.2], [1.06, 12.65, 20.63], [-1.84, 4.98, 20.7], [4.34, 9.64, 19.85], [-5.04, 8.1, 19.89], [-3.89, 5.37, 19.07], [-2.03, 7.06, 19.2], [-0.31, 1.86, 19.01], [1.54, 3.55, 19.01], [-3.28, 9.4, 18.46], [-0.86, 4.25, 18.44], [-1.85, 12.2, 31.59], [4.75, 9.16, 31.59], [-0.06, 10.4, 30.89], [2.95, 10.94, 30.89], [2.85, 3.96, 30.52], [3.6, 6.76, 30.52], [-2.41, 9.2, 30.2], [1.74, 8.6, 30.2], [0.71, 6.09, 29.18], [-1.37, 11.72, 29.18], [-0.33, 8.9, 28.51], [1.44, 10.68, 28.51], [3.22, 5.36, 28.46], [5.0, 7.13, 28.46], [0.42, 13.49, 27.8], [2.48, 7.87, 27.8], [3.51, 10.38, 26.89], [-0.63, 10.96, 26.89], [5.33, 8.57, 26.37], [4.66, 5.69, 26.37], [1.11, 9.24, 25.91], [-1.76, 8.57, 25.91], [2.93, 7.45, 25.36], [-3.59, 10.35, 25.36], [-1.03, 11.38, 24.49], [0.38, 6.43, 24.49], [4.99, 7.13, 23.77], [3.22, 5.35, 23.79], [1.45, 10.68, 23.78], [-0.33, 8.91, 23.78], [2.13, 8.23, 23.03], [0.71, 13.15, 23.05], [-1.82, 12.13, 22.08], [4.72, 9.22, 22.24], [0.03, 10.34, 21.61], [2.89, 11.0, 21.66], [2.88, 3.87, 21.18], [3.56, 6.9, 21.24], [-2.21, 9.3, 20.68], [1.73, 8.67, 20.52], [0.76, 6.04, 19.87], [-1.64, 11.75, 19.58], [-0.3, 8.88, 18.88], [1.39, 10.72, 18.88], [3.09, 5.73, 19.13], [4.92, 7.27, 18.91], [0.19, 13.67, 18.43], [2.53, 8.02, 18.1]], "relaxed_positions_A": [[-1.32, 9.33, 6.81], [1.31, 4.86, 6.81], [4.86, 5.79, 6.81], [-4.86, 8.41, 6.81], [-0.0, 14.19, 7.28], [3.55, 3.55, 7.28], [-2.92, 7.73, 8.61], [2.92, 6.46, 8.61], [-0.63, 11.27, 8.61], [0.63, 2.91, 8.61], [-0.28, 12.96, 8.6], [0.28, 1.23, 8.6], [1.23, 6.82, 8.6], [-1.23, 7.37, 8.6], [3.27, 4.78, 8.6], [-3.27, 9.41, 8.6], [-2.32, 10.92, 8.6], [2.31, 3.27, 8.6], [0.0, 14.19, 9.8], [3.55, 3.55, 9.8], [-1.3, 9.34, 10.6], [1.3, 4.84, 10.6], [4.85, 5.8, 10.6], [-4.85, 8.39, 10.6], [-7.09, 7.1, 11.41], [3.55, 3.55, 11.41], [-2.93, 7.72, 12.64], [2.92, 6.48, 12.61], [-0.63, 11.27, 12.65], [0.61, 2.93, 12.62], [-0.27, 12.95, 12.6], [0.26, 1.25, 12.6], [1.24, 6.83, 12.63], [-1.26, 7.37, 12.61], [3.27, 4.8, 12.6], [-3.28, 9.4, 12.62], [-2.31, 10.92, 12.62], [2.29, 3.28, 12.6], [-0.02, 0.02, 13.79], [-3.58, 10.68, 13.81], [-1.3, 9.34, 14.54], [1.32, 4.85, 14.59], [4.86, 5.79, 14.57], [-4.85, 8.39, 14.52], [-7.08, 7.09, 15.42], [-3.6, 10.63, 15.46], [-2.9, 7.66, 16.74], [2.96, 6.43, 16.37], [-0.56, 11.21, 16.54], [0.61, 2.9, 16.63], [-0.2, 12.87, 16.46], [0.3, 1.16, 16.68], [1.3, 6.73, 16.51], [-1.2, 7.26, 16.8], [3.39, 4.78, 16.7], [-3.26, 9.3, 16.39], [-2.24, 10.76, 16.54], [2.34, 3.22, 16.75], [-4.12, 7.38, 18.06], [4.72, 4.56, 17.9], [-1.32, 2.24, 6.81], [1.31, 11.95, 6.81], [-2.24, 5.79, 6.81], [2.24, 8.41, 6.81], [-0.0, 7.09, 7.28], [3.55, 10.64, 7.28], [4.18, 7.73, 8.61], [-4.18, 6.46, 8.61], [-0.63, 4.18, 8.61], [0.63, 10.01, 8.61], [-0.28, 5.86, 8.6], [0.28, 8.33, 8.6], [-5.86, 6.82, 8.6], [5.86, 7.37, 8.6], [-3.83, 4.78, 8.6], [3.82, 9.41, 8.6], [-2.32, 3.82, 8.6], [2.31, 10.37, 8.6], [0.0, 7.09, 9.8], [3.55, 10.64, 9.8], [-1.3, 2.25, 10.6], [1.3, 11.94, 10.6], [-2.25, 5.8, 10.6], [2.25, 8.39, 10.6], [0.0, 7.1, 11.41], [-3.55, 3.55, 11.41], [4.16, 7.71, 12.61], [-4.17, 6.47, 12.64], [-0.63, 4.16, 12.62], [0.61, 10.02, 12.62], [-0.28, 5.85, 12.62], [0.26, 8.34, 12.62], [-5.86, 6.82, 12.61], [5.84, 7.37, 12.6], [-3.82, 4.79, 12.61], [3.81, 9.4, 12.62], [-2.31, 3.81, 12.63], [2.29, 10.37, 12.61], [-0.04, 7.12, 13.83], [3.52, 10.65, 13.82], [-1.32, 2.19, 14.59], [1.32, 11.95, 14.54], [-2.23, 5.75, 14.6], [2.24, 8.38, 14.61], [-0.06, 7.12, 15.49], [3.49, 10.63, 15.48], [4.23, 7.63, 16.45], [-4.14, 6.36, 16.62], [-0.6, 4.1, 16.27], [0.63, 9.95, 16.73], [-0.21, 5.76, 16.56], [0.36, 8.26, 16.73], [-5.79, 6.76, 16.47], [5.91, 7.22, 16.68], [-3.75, 4.7, 16.73], [3.88, 9.29, 16.53], [-2.25, 3.7, 16.55], [2.33, 10.23, 16.71], [0.17, 6.77, 17.92], [3.76, 10.42, 17.92], [-5.31, 8.67, 31.59], [1.29, 5.63, 31.59], [-3.52, 6.87, 30.89], [-0.51, 7.41, 30.89], [6.49, 7.53, 30.52], [0.14, 3.23, 30.52], [1.23, 12.77, 30.2], [-1.72, 5.07, 30.2], [4.35, 9.65, 29.18], [-4.83, 8.19, 29.18], [-3.79, 5.37, 28.51], [-2.02, 7.15, 28.51], [-0.24, 1.83, 28.45], [1.54, 3.6, 28.46], [-3.04, 9.96, 27.8], [-0.98, 4.35, 27.8], [0.05, 6.85, 26.89], [-4.09, 7.44, 26.89], [1.87, 5.04, 26.37], [1.2, 2.16, 26.37], [-2.35, 5.71, 25.91], [1.87, 12.14, 25.91], [-0.53, 3.92, 25.36], [0.05, 13.92, 25.36], [-4.49, 7.85, 24.49], [4.02, 9.99, 24.49], [1.53, 3.6, 23.77], [-0.24, 1.83, 23.78], [-2.01, 7.15, 23.78], [-3.79, 5.38, 23.77], [-1.31, 4.68, 23.1], [-2.72, 9.63, 23.08], [-5.25, 8.66, 22.26], [1.26, 5.64, 22.22], [-3.46, 6.79, 21.69], [-0.59, 7.46, 21.67], [6.47, 7.48, 21.23], [0.15, 3.24, 21.18], [1.14, 12.65, 20.6], [-1.72, 5.04, 20.68], [4.39, 9.66, 19.86], [-4.96, 8.15, 19.88], [-3.79, 5.4, 19.08], [-2.04, 7.16, 19.19], [-0.27, 1.89, 19.03], [1.57, 3.56, 18.89], [-3.16, 9.53, 18.46], [-0.85, 4.26, 18.45], [-1.76, 12.21, 31.59], [4.84, 9.18, 31.59], [0.03, 10.42, 30.89], [3.04, 10.96, 30.89], [2.94, 3.98, 30.52], [3.69, 6.78, 30.52], [-2.32, 9.22, 30.2], [1.83, 8.62, 30.2], [0.8, 6.11, 29.18], [-1.28, 11.74, 29.18], [-0.24, 8.92, 28.51], [1.53, 10.7, 28.51], [3.31, 5.38, 28.45], [5.09, 7.15, 28.46], [0.51, 13.51, 27.8], [2.57, 7.89, 27.8], [3.6, 10.4, 26.89], [-0.54, 10.98, 26.89], [5.42, 8.59, 26.37], [4.75, 5.71, 26.37], [1.2, 9.26, 25.91], [-1.68, 8.59, 25.91], [3.02, 7.47, 25.36], [-3.5, 10.37, 25.36], [-0.95, 11.4, 24.49], [0.47, 6.44, 24.49], [5.08, 7.15, 23.77], [3.31, 5.37, 23.78], [1.54, 10.7, 23.78], [-0.24, 8.92, 23.77], [2.22, 8.22, 23.03], [0.82, 13.17, 23.06], [-1.74, 12.16, 22.19], [4.8, 9.24, 22.24], [0.16, 10.32, 21.67], [2.98, 11.06, 21.68], [3.01, 3.89, 21.09], [3.62, 6.86, 21.18], [-2.08, 9.33, 20.69], [1.81, 8.65, 20.55], [0.84, 6.03, 19.83], [-1.43, 11.85, 19.76], [-0.18, 8.89, 18.93], [1.53, 10.68, 18.94], [3.25, 5.53, 18.96], [5.02, 7.26, 18.92], [0.34, 13.75, 18.43], [2.65, 7.91, 18.21]], "largest_force_eV_per_A": 0.041}, "notes_on_the_results": {"warnings": ["The joined cell has rearranged, moving an atom of B in YB₄ by 3.0 Å, and another search could end elsewhere.", "The crystals have begun to react or mix, and the values include that. These atoms have lost at least half of their shortest bonds to their own crystal, and are bonded to the other: 1 B of YB₄ (from B to Mo) and 1 B of YB₄ (from B to Si)."]}, "run_times": ["structure search with the learned potential PET-MAD and D3 (216 atoms): 1,340 s on 16 vCPUs (AMD EPYC).", "r²SCAN+rVV10 relaxation of a slab in our DFT code, 7 runs (96 to 216 atoms): 91 to 1,926 s each on 16 vCPUs (AMD EPYC, Intel Xeon).", "r²SCAN+rVV10 single point of a slab in our DFT code, 3 runs (216 atoms): 160 to 490 s each on 60 vCPUs (Intel Xeon).", "r²SCAN+rVV10 single point of a slab in our DFT code, 4 runs (96 to 120 atoms): 113 to 250 s each on 16 vCPUs (Intel Xeon)."]}